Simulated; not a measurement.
{"step": "HCN* → CH* + N*", "face": "RhAl(110)", "about": "Part of a network of reactions for the thermal atomic layer deposition of RhAl on itself. The slab was cut from the crystal at rev-vdW-DF2's lattice (a = 2.990 Å), and is 6.4 Å thick, with its lowest 50% of atoms held and Al and Rh outermost. In rev-vdW-DF2 it had the lowest surface energy of 8 endings of 5 low-index faces that aren't polar, each in its smallest cell, at chemical potentials midway between those of the film's equilibria with its two neighbouring solids. In rev-vdW-DF2's tests of this slab with Cl, CO and an adatom, a finer k-mesh than the energies' moved an energy of adsorption by up to 0.04 eV (2.3%), a wider cell (where the site was the same) by 0.009 eV (0.5%), and more held layers by 0.06 eV (3.7%), where the percentages are of those energies' mean size.", "method": "Plane-wave PAW DFT in our DFT code. rev-vdW-DF2 made the structures and vibrations, from starts that learned potentials proposed, and r²SCAN+rVV10, optB88-vdW and RPBE are single points on those structures. optB88-vdW is close kin to rev-vdW-DF2, so their agreement shows little, and RPBE has no dispersion, so it binds large fragments too weakly. A star marks what is adsorbed. Each fragment is alone in its cell on a clean face, where a film that grows is crowded and rough. Energies are electronic, with no zero-point energy unless they say so. The slab is Al32Rh32, with its lowest 32 atoms held, in a cell of 1.01 nm² by 22.5 Å, with a dipole correction. Its k-mesh is 2×2 shifted for structures and 3×3 for energies, which are extrapolated from a Gaussian smearing of 0.2 eV. Each energy had a search for lower electronic states. rev-vdW-DF2's also tested for a magnet, and the other methods have spin only where it found one. Wavenumbers are with the slab held still, so by the reduced mass the stretch of a bond to one of its atoms is too low, by up to about half where that atom is much the lighter. Reactants and products are each at their lowest found, and apart, from runs that aren't among those timed here. Free molecules and solids were relaxed in rev-vdW-DF2 too, in cells and meshes of their own, and each method has one cutoff for them and the slab. Atoms count as bonded within 1.22 times the sum of their covalent radii plus 0.1 Å, and hollows of different stacking aren't told apart.", "search": "The learned potential PET-MAD began 18 scans and 40 guesses with the bonds half made, and refined the lowest, which it also tried at 24 other places. Another learned potential climbed from 32 copies of the lowest tops. DFT tried 1 of the lowest paths, and a lower one may exist. Moves between sites and conformers are taken to be faster than the step. One calculator jumped between all these structures, which is the likely cause of any warning on its trajectory's energy.", "known_errors": ["Against 15 barriers of small molecules on Ru, Rh, Ir and NiAl, derived from measurements (three are those of functionals that match molecular beams, one of them RPBE), the mean absolute error was 0.41 eV (46% of the mean size) in rev-vdW-DF2, 0.50 (55%) in r²SCAN+rVV10, 0.35 (39%) in optB88-vdW and 0.16 (18%) in RPBE. On average rev-vdW-DF2 put the 7 from the gas 0.56 eV (77%) too low, the 5 splittings on the surface 0.29 eV (31%) too low and the 3 recombinations 0.28 eV (22%) too high. In rev-vdW-DF2, 29 differences between them of over 0.2 eV (0.87 on average) were 58% off, and 86% had the right sign. So rev-vdW-DF2 missed our pass mark (0.2 eV and 25%, with differences under 50% off and 85% right in sign). RPBE met it. Trends between faces are barely tested. No measured case had a halogen, a precursor or a large ligand, or was on Mo or a silicide.", "A random 162 steps were searched again on PET-MAD alone, about three times as hard and from another seed. In rev-vdW-DF2 its top was over 0.1 eV lower (about 14% of a typical barrier) in 24, and that much higher in 11. Only 10 of the lower ones were converged saddles that lead to the products, and those were at most 0.5 eV lower.", "As a test of the program alone, VASP made r²SCAN+rVV10 single points on the same structures for 1099 steps of smaller fragments without spin. Its barriers differed from our DFT code's by a mean 0.004 eV (0.6% of their mean size), and by at most 0.03."], "outcome": "The top is a saddle that was converged on DFT's forces, with a negative curvature along its mode. DFT relaxations from its two sides gave the structures before and after it. Those could stop at 0.05 eV/Å, so either may be a shelf and no true minimum.", "top_above_the_reactants_eV": {"rev-vdW-DF2": 1.79, "r²SCAN+rVV10": 1.95, "optB88-vdW": 1.71, "RPBE": 1.82, "range": "0.24 eV, 13% of their mean size (0.24 eV without RPBE)"}, "top_above_the_free_molecule_eV": {"rev-vdW-DF2": 0.46, "r²SCAN+rVV10": 0.39, "optB88-vdW": 0.51, "RPBE": 1.27, "range": "0.88 eV, 134% of their mean size (0.12 eV without RPBE)", "signs": "agree"}, "reaction_energy_eV": {"rev-vdW-DF2": 0.77, "r²SCAN+rVV10": 0.74, "optB88-vdW": 0.59, "RPBE": 0.94, "range": "0.35 eV, 46% of their mean size (0.18 eV without RPBE)", "signs": "agree"}, "rates": {"about": "By transition-state theory, at kT/h over the highest in free energy of the top and the two sides, with no tunnelling, diffusion or count of equivalent paths. Where two fragments meet, a constant is per site, and is to be multiplied by both coverages. The adsorbate's atoms vibrate harmonically on a rigid slab, with imaginary modes and those under 50 cm⁻¹ raised to that, which understates the entropy of what is loosely bound.", "°C": [200, 300, 400], "forward": {"rev-vdW-DF2_zero_point_change_to_the_top_eV": -0.06, "rev-vdW-DF2_prefactor_over_the_top_at_300_°C_per_s": "4.7e+12", "log10_rate_constant_per_s": {"rev-vdW-DF2": [-5.8, -2.5, -0.2], "r²SCAN+rVV10": [-7.5, -4.0, -1.5], "optB88-vdW": [-5.0, -1.9, 0.3], "RPBE": [-6.1, -2.8, -0.5], "range": [2.5, 2.1, 1.8], "range_without_RPBE": [2.5, 2.1, 1.8]}}, "backward": {"rev-vdW-DF2_zero_point_change_to_the_top_eV": -0.02, "rev-vdW-DF2_prefactor_over_the_top_at_300_°C_per_s": "6.0e+12", "log10_rate_constant_per_s": {"rev-vdW-DF2": [2.1, 4.0, 5.3], "r²SCAN+rVV10": [0.1, 2.3, 3.9], "optB88-vdW": [1.0, 3.1, 4.6], "RPBE": [3.5, 5.2, 6.3], "range": [3.4, 2.9, 2.4], "range_without_RPBE": [2.0, 1.7, 1.4]}}, "from_the_gas": {"about": "Of an ideal gas that is trapped at every collision, and then either leaves or takes this step, on 15 sites a nm².", "collisions_per_site_and_s_at_10_Pa": [16000.0, 14000.0, 13000.0], "log10_chance_per_collision": {"rev-vdW-DF2": [-8.8, -7.9, -7.3], "r²SCAN+rVV10": [-8.0, -7.3, -6.7], "optB88-vdW": [-9.3, -8.4, -7.6], "RPBE": [-17.4, -15.0, -13.3], "range": [9.4, 7.7, 6.6], "range_without_RPBE": [1.3, 1.1, 0.9]}}}, "in_rev-vdW-DF2": {"apart": {"HCN*": "C to 1 Al and 2 Rh; N to 1 Al and 2 Rh", "CH*": "C to 2 Al and 2 Rh", "N*": "N to 2 Al and 2 Rh"}, "along_the_path": {"before": {"eV_against_the_top_on_the_structures_mesh": -1.34, "parting_C1–N3_Å": 1.34, "bonded": "C to 1 Al and 2 Rh; N to 2 Al and 1 Rh"}, "top": {"eV_against_the_top_on_the_structures_mesh": 0.0, "parting_C1–N3_Å": 2.1, "bonded": "C to 1 Al and 2 Rh; N to 2 Al and 1 Rh"}, "after": {"eV_against_the_top_on_the_structures_mesh": -0.72, "parting_C1–N3_Å": 3.16, "bonded": "C to 1 Al and 2 Rh; N to 2 Al and 2 Rh"}}, "at_the_top": {"bonds_to_the_slab_Å": {"C1–Rh(s)": [1.96, 2.01], "C1–Al(s)": [2.45], "N3–Al(s)": [1.85, 1.88], "N3–Rh(s)": [2.2]}, "own_bonds_Å": {"C1–H2": 1.1}, "bader_charge_e": -1.89, "bader_charges_e": {"C1": -0.42, "H2": 0.11, "N3": -1.58}, "work_function_eV": {"clean": 5.05, "with_it": 4.93}, "d_band_centre_of_the_bonded_atoms_when_clean_eV": -1.61, "largest_move_of_a_slab_atom_Å": 0.21, "wavenumbers_cm-1": "348i 241 364 420 553 585 667 803 3048", "structure_Å": "C1 0.00 0.00 1.27; H2 -0.09 -0.13 2.36; N3 -2.08 -0.16 1.03; Al(s) -1.64 1.36 0.07; Rh(s) 0.94 1.07 -0.08; Rh(s) -0.60 -1.30 -0.14; Al(s) -3.32 -1.28 0.16"}}, "notes": ["No barrier was sought between the gas and its adsorbed state."], "run_times": ["a search for a fragment's poses with the learned potential PET-MAD (67 atoms): 107 s on 16 vCPUs (AMD EPYC).", "a search for a step's saddles with the learned potential PET-MAD (67 atoms): 229 s on 16 vCPUs (AMD EPYC).", "rev-vdW-DF2 search for a saddle and its ends in our DFT code, with the learned potential PET-MAD choosing the steps (67 atoms): 303 s on 16 vCPUs (Intel Xeon).", "rev-vdW-DF2 relaxation of a slab in our DFT code (64 atoms): 21 s on 16 vCPUs (AMD EPYC).", "rev-vdW-DF2 single point on a slab in our DFT code, with a search for lower electronic states, 3 runs (64 to 67 atoms): 12 to 952 s each on 16 vCPUs (AMD EPYC, Intel Xeon).", "r²SCAN+rVV10 single point on a slab in our DFT code, with a search for lower electronic states, 2 runs (64 to 67 atoms): 55 to 173 s each on 16 vCPUs (AMD EPYC, Intel Xeon).", "optB88-vdW single point on a slab in our DFT code, with a search for lower electronic states, 2 runs (64 to 67 atoms): 19 to 47 s each on 16 vCPUs (AMD EPYC, Intel Xeon).", "RPBE single point on a slab in our DFT code, with a search for lower electronic states, 2 runs (64 to 67 atoms): 16 to 23 s each on 16 vCPUs (AMD EPYC).", "searches for saddles and their ends with a learned potential, and not DFT (67 atoms): 4 s on one shared H100.", "rev-vdW-DF2 force constants of an adsorbate by finite differences in our DFT code (67 atoms): 226 s on 16 vCPUs (Intel Xeon)."]}